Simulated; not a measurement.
{"formula": "KYS2", "space_group": "R-3m", "property": "effective masses", "method": {"name": "r²SCAN+rVV10 without spin–orbit coupling or phonons, as the bare bands' conductivity masses, averaged over each edge's carriers at 300 K", "program": "The DFT code and BoltzTraP2 26.3.1", "known_error": "In our tests against HSE06 with spin–orbit coupling, r²SCAN's mean masses were 8% off for the electrons of 12 semiconductors and 13% off for the holes of nine, which were mostly too light."}, "notes": ["A carrier's mass is the harmonic mean over directions.", "The distance to the next band is the least at one k-point, among the states within 0.1 eV of the edge.", "Spin–orbit coupling splits a degenerate valence top, and can make the holes' density-of-states mass lighter.", "Coordinates of k are in the reciprocal axes of the conventional cell.", "The remaining notes are on the crystal's structure and ground state.", "The gap in r²SCAN+rVV10 is typically 20 to 30% too narrow, by our tests."], "values": {"electron_mass_mₑ": 0.57, "electron_masses_by_direction_mₑ": {"in the ab plane": 0.52, "along c": 0.73}, "electron_density_of_states_mass_mₑ": 1.4, "effective_density_of_conduction_states_at_300_K_per_cm3": 4.3e+19, "conduction_bottom_at": "zone-boundary point k = (0, 0.5, 1)", "distance_to_the_next_conduction_band_eV": 2.46, "hole_mass_mₑ": 0.88, "hole_masses_by_direction_mₑ": {"in the ab plane": 0.64, "along c": 3.7}, "hole_density_of_states_mass_mₑ": 1.7, "effective_density_of_valence_states_at_300_K_per_cm3": 5.7e+19, "valence_top_at": "Γ", "distance_to_the_next_valence_band_eV": 0.0}, "structure": {"cell": {"a": 4.025, "c": 21.805}, "sites": [["K", "3a", 0, 0, 0], ["Y", "3b", 0, 0, 0.5], ["S", "6c", 0, 0, 0.2348]], "relaxed_in": "r²SCAN+rVV10", "starting_structure": "a measured one from the Crystallography Open Database"}, "ground_state": {"method": "r²SCAN+rVV10", "program": "dft", "energy_above_hull_meV_per_atom": 0, "magnetic_order": "none"}, "notes_on_the_results": {"notes": ["Two bands meet at the valence top."]}, "run_times": {"this_property": ["r²SCAN+rVV10 single point with band energies, 6 runs (4 atoms, 108 k-points): from 4 s (bands at 124 k-points) to 9 s (bands at 253 k-points) on 4 vCPUs (AMD EPYC), summing to 38 s.", "BoltzTraP2, band interpolation and Boltzmann transport (4 atoms, 4 bands, 648 irreducible k-points): 44 s on 4 vCPUs (AMD EPYC).", "Together these used 5.5 vCPU-minutes."]}}